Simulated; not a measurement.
{"material": "amorphous SiO₂/largely crystalline HfO₂ with an oxide layer of Tl, at 10.9×10¹⁴ cations/cm²", "family": "thinner and thicker dipole layers between amorphous silica and largely crystalline hafnia", "design": {"dopant": "Tl", "codopant": null, "share": 50, "cations": 12}, "added_cations_1e14_per_cm2": {"Tl": 10.88}, "method": "Learned potentials made this structure. NEP89 quenched the two films, and PET-MAD relaxed them, and then, with every mass set to 25 u, melted the middle of the stack at 5000 K, held it at 3200 K for 4.5 ps, cooled it to 1400 K in 9 ps and then to 100 K, and relaxed it. r²SCAN at 500 eV (PAW, Γ point, dipole correction) then relaxed it for up to 12 steps, towards 0.12 eV/Å. Atoms tagged 0 stayed where the potentials put them, and those tagged 2 moved as one body. The undoped stacks' and crystalline oxides' values were calculated beforehand in the DFT code, with the same PAW files. A threshold shift is the vacuum step of a blank, which is the same stack with a layer of HfO₂, less this stack's. The blank's layer has as many cations as this one. What HSE06 adds to the blank is taken from a blank with eight. No cell was tested for whether bonds still join the silica to the hafnia.", "check_against_measurements": "At this dose the method failed its check. With La, Al and Y, mean shifts from the blank were 0.37 V off, where predicting no shift gives 0.29, though the three came out in the measured order. From the stack with no layer, which wasn't the check's zero, they were 0.20 V off. The measured values were interpolated or scaled from other doses, and the other elements and quantities are unchecked at this one. No measured shift was compared for Tl.", "limits": "There is no silicon channel, gate metal or fixed charge, and the layer was put at the interface by hand. The potentials have no explicit long-range electrostatics. PET-MAD's energies favour large dipoles more than r²SCAN's do, so it probably exaggerates differences between layers. The slab's free faces can set its gap. The melt's height is fixed by an assumed volume for each oxide, which the added thickness mostly repeats.", "note": "This is one small glass. Its step scatters from glass to glass by 0.6 to 1.2 V, depending on the layer, so only the mean of many is a prediction. A state's shares are as the DFT code divides it among the atoms, and another division would give other shares.", "zero_of_the_shifts": "The blank only adds HfO₂ to HfO₂, which should shift nothing, yet its vacuum step lies 0.41 ± 0.05 V from that of the stack with no layer, for an unknown cause. So the zero of these shifts is unsure by about that much, and those from the blank were mostly more negative than the measured ones.", "threshold_shift_of_all_cells_V": {"mean": -1.462, "standard_error": 0.076, "cells": 119, "mean_from_the_stack_with_no_layer": -1.042}, "r2SCAN": {"vacuum_step_hafnia_less_silica_eV": -1.106, "slab_gap_eV": 2.947, "highest_filled_state_shares": {"O": 0.66, "Si": 0.02, "Hf": 0.02, "Tl": 0.31}, "lowest_empty_state_shares": {"O": 0.29, "Si": 0.01, "Hf": 0.03, "Tl": 0.67}, "threshold_shift_V": -0.817, "largest_force_left_eV_per_angstrom": 0.273, "dopants": {"Tl": {"effective_coordination_number": 3.27, "oxygen_bond_angstrom": 2.639, "share_of_its_oxygens_on_Si": 0.42, "share_of_its_oxygens_on_Hf": 0.58}}, "Si_O_Si_bridges": 45, "oxygens_on_one_Si": 6, "O_O_bonds": 0}, "structure_from_the_learned_potentials": {"cell_angstrom": [10.5, 10.5, 31.0], "elements": "O O O O O O Si O Si Si Si O O O O O Si Si Si O O O O O O Si Si Si O O O Si O O O O Si O O O O Si O O O O Si Si O O Si Si O O Si O O O O O Si Si Si Si O O O Si O O O Si O O Hf O O Hf Hf Hf O O O Hf O O O O Hf O O O Hf O O Hf O O O O Hf O Hf O O Hf O O O O O O Hf Hf Hf O Hf Hf O O O Hf Hf O Hf O O O Hf O Hf O O O O O O O O Hf Hf O O Hf Tl O O Tl Tl O O Tl Tl Tl Tl Tl Tl O O Tl Tl Tl", "tags": "010001100100101110101101100111011110100001101111011100001100000110101010222211121121122122122121222111221222211122111111122211121211212121222211111111111111111111", "positions_angstrom": [[2.609, 7.785, 8.522], [7.635, 5.009, 11.595], [5.663, 5.964, 8.739], [4.306, 8.141, 6.574], [8.296, 1.01, 6.411], [7.546, 7.714, 12.265], [8.848, 0.906, 12.234], [8.242, 5.737, 7.734], [5.286, 4.387, 8.673], [8.622, 3.705, 11.437], [10.488, 8.053, 6.688], [6.395, 3.799, 7.664], [9.713, 1.428, 13.516], [2.153, 3.563, 5.954], [5.238, 3.736, 10.146], [1.283, 9.867, 9.623], [10.325, 2.935, 13.814], [8.825, 5.439, 6.248], [1.29, 8.256, 9.316], [3.838, 4.085, 8.011], [5.048, 1.14, 10.567], [3.855, 3.4, 14.298], [0.274, 1.742, 6.244], [3.093, 0.88, 13.895], [5.408, 9.098, 12.748], [6.728, 1.001, 6.741], [0.624, 3.317, 6.488], [5.454, 3.769, 14.001], [7.897, 6.994, 9.895], [9.82, 0.256, 11.104], [6.477, 1.127, 8.369], [5.834, 0.163, 9.531], [9.33, 3.784, 9.982], [6.787, 9.729, 10.473], [3.337, 2.614, 11.801], [6.797, 8.0, 7.758], [0.418, 3.611, 9.642], [1.538, 8.068, 6.17], [9.853, 0.628, 8.439], [2.889, 5.972, 6.499], [6.051, 10.086, 6.317], [0.883, 6.1, 11.501], [0.876, 2.079, 10.042], [4.785, 4.361, 5.594], [1.423, 2.922, 13.547], [1.134, 4.802, 10.497], [2.934, 2.377, 13.387], [0.223, 0.598, 9.799], [9.567, 6.902, 5.95], [8.061, 2.182, 11.568], [6.819, 9.203, 12.056], [8.228, 6.541, 11.386], [9.976, 4.324, 5.919], [4.895, 9.647, 8.639], [7.15, 6.618, 8.552], [6.222, 2.207, 5.757], [6.452, 3.228, 15.145], [1.333, 7.456, 10.697], [7.487, 4.775, 5.485], [0.604, 3.731, 8.043], [3.409, 4.463, 6.477], [5.507, 8.925, 7.32], [6.265, 3.812, 6.043], [4.866, 2.609, 11.256], [1.643, 6.087, 12.9], [0.049, 7.833, 8.34], [5.739, 2.948, 12.579], [2.859, 7.511, 6.939], [9.787, 6.433, 11.713], [9.984, 9.557, 6.339], [7.839, 10.278, 12.78], [9.77, 0.587, 6.832], [8.871, 3.596, 23.501], [1.878, 8.847, 23.508], [7.122, 10.261, 23.986], [3.622, 1.201, 25.515], [3.542, 4.805, 21.894], [1.818, 3.149, 21.258], [3.377, 5.994, 20.138], [5.373, 2.348, 25.089], [7.007, 1.206, 17.782], [6.844, 2.35, 20.869], [3.627, 8.892, 25.466], [0.157, 0.473, 19.848], [5.58, 9.979, 19.637], [1.874, 6.125, 23.698], [7.124, 6.452, 25.51], [2.121, 9.61, 19.648], [7.123, 5.01, 23.985], [1.874, 3.597, 23.504], [9.152, 6.986, 20.541], [5.376, 3.594, 23.502], [3.623, 10.26, 23.989], [5.284, 5.039, 19.944], [8.873, 8.845, 23.504], [8.645, 8.706, 21.397], [0.125, 6.451, 25.512], [5.372, 0.873, 23.7], [7.124, 1.202, 25.511], [1.503, 7.003, 20.681], [0.116, 5.737, 19.86], [1.884, 4.594, 19.729], [8.872, 2.348, 25.086], [3.625, 3.643, 25.46], [3.921, 7.625, 21.2], [1.876, 7.596, 25.09], [1.874, 0.875, 23.7], [0.123, 1.203, 25.513], [3.625, 6.45, 25.511], [3.764, 2.404, 21.001], [1.995, 8.746, 16.211], [3.272, 7.087, 18.446], [0.123, 10.262, 23.989], [3.624, 5.01, 23.984], [1.591, 8.316, 18.043], [6.932, 6.518, 18.248], [5.306, 3.581, 21.415], [7.296, 5.965, 20.077], [7.184, 4.724, 21.849], [0.13, 9.668, 21.606], [6.814, 7.626, 21.148], [5.374, 7.597, 25.086], [1.874, 2.348, 25.088], [0.123, 8.893, 25.464], [5.351, 9.068, 21.373], [3.636, 10.076, 21.927], [8.628, 9.734, 19.713], [8.873, 0.872, 23.698], [2.131, 8.763, 21.413], [5.372, 8.845, 23.501], [7.229, 0.753, 19.611], [7.141, 10.104, 21.886], [5.374, 6.122, 23.696], [0.088, 4.64, 21.73], [7.121, 8.894, 25.461], [10.062, 3.572, 15.233], [7.124, 3.645, 25.462], [8.872, 4.554, 19.726], [0.12, 3.644, 25.459], [0.123, 5.012, 23.986], [8.874, 7.597, 25.089], [8.874, 6.124, 23.698], [0.112, 2.075, 21.72], [8.946, 3.211, 21.317], [3.211, 9.725, 12.197], [1.512, 1.882, 19.631], [9.699, 3.874, 12.63], [6.127, 0.784, 15.438], [3.67, 1.278, 18.785], [0.253, 6.826, 18.144], [5.606, 5.368, 13.922], [8.733, 8.536, 17.345], [7.942, 5.563, 14.83], [8.486, 3.158, 17.282], [1.729, 5.136, 15.29], [5.228, 8.441, 17.489], [5.25, 4.979, 17.143], [9.081, 1.786, 19.742], [0.21, 9.94, 18.106], [4.48, 6.512, 12.117], [0.758, 8.338, 14.095], [1.56, 0.707, 16.058]]}, "structure_after_r2SCAN": {"cell_angstrom": [10.5, 10.5, 31.0], "elements": "O O O O O O Si O Si Si Si O O O O O Si Si Si O O O O O O Si Si Si O O O Si O O O O Si O O O O Si O O O O Si Si O O Si Si O O Si O O O O O Si Si Si Si O O O Si O O O Si O O Hf O O Hf Hf Hf O O O Hf O O O O Hf O O O Hf O O Hf O O O O Hf O Hf O O Hf O O O O O O Hf Hf Hf O Hf Hf O O O Hf Hf O Hf O O O Hf O Hf O O O O O O O O Hf Hf O O Hf Tl O O Tl Tl O O Tl Tl Tl Tl Tl Tl O O Tl Tl Tl", "tags": "010001100100101110101101100111011110100001101111011100001100000110101010222211121121122122122121222111221222211122111111122211121211212121222211111111111111111111", "positions_angstrom": [[2.609, 7.785, 8.522], [7.592, 4.95, 11.551], [5.663, 5.964, 8.739], [4.306, 8.141, 6.574], [8.296, 1.01, 6.411], [7.525, 7.665, 12.248], [8.782, 0.857, 12.212], [8.242, 5.737, 7.734], [5.286, 4.387, 8.673], [8.588, 3.654, 11.431], [10.488, 8.053, 6.688], [6.395, 3.799, 7.664], [9.616, 1.357, 13.516], [2.153, 3.563, 5.954], [5.246, 3.707, 10.129], [1.268, 9.84, 9.642], [10.28, 2.847, 13.799], [8.825, 5.439, 6.248], [1.284, 8.233, 9.322], [3.838, 4.085, 8.011], [5.065, 1.109, 10.573], [3.754, 3.469, 14.175], [0.274, 1.742, 6.244], [3.197, 0.889, 13.826], [5.35, 9.033, 12.601], [6.728, 1.001, 6.741], [0.624, 3.317, 6.488], [5.407, 3.68, 14.013], [7.886, 6.973, 9.9], [9.782, 0.227, 11.093], [6.477, 1.127, 8.369], [5.845, 0.151, 9.524], [9.323, 3.724, 9.984], [6.821, 9.698, 10.418], [3.31, 2.604, 11.724], [6.797, 8.0, 7.758], [0.408, 3.568, 9.638], [1.538, 8.068, 6.17], [9.853, 0.628, 8.439], [2.889, 5.972, 6.499], [6.051, 10.086, 6.317], [0.858, 6.038, 11.48], [0.876, 2.041, 10.034], [4.785, 4.361, 5.594], [1.359, 2.766, 13.453], [1.137, 4.748, 10.492], [2.903, 2.362, 13.309], [0.205, 0.57, 9.805], [9.567, 6.902, 5.95], [8.006, 2.135, 11.545], [6.797, 9.136, 11.986], [8.195, 6.474, 11.385], [9.976, 4.324, 5.919], [4.895, 9.647, 8.639], [7.15, 6.618, 8.552], [6.222, 2.207, 5.757], [6.177, 2.906, 15.192], [1.307, 7.402, 10.682], [7.487, 4.775, 5.485], [0.604, 3.731, 8.043], [3.409, 4.463, 6.477], [5.507, 8.925, 7.32], [6.265, 3.812, 6.043], [4.852, 2.584, 11.232], [1.575, 6.049, 12.899], [0.049, 7.833, 8.34], [5.706, 2.914, 12.568], [2.859, 7.511, 6.939], [9.758, 6.348, 11.676], [9.984, 9.557, 6.339], [7.767, 10.226, 12.751], [9.77, 0.587, 6.832], [8.293, 2.884, 23.193], [1.3, 8.135, 23.2], [6.543, 9.548, 23.679], [3.043, 0.489, 25.208], [2.931, 4.108, 21.588], [1.268, 2.502, 20.937], [2.8, 5.339, 19.843], [4.795, 1.636, 24.781], [6.66, 0.375, 17.486], [6.234, 1.696, 20.519], [3.048, 8.18, 25.159], [-0.387, -0.133, 19.64], [4.984, 9.351, 19.36], [1.296, 5.413, 23.391], [6.546, 5.739, 25.203], [1.444, 8.971, 19.402], [6.544, 4.298, 23.677], [1.295, 2.885, 23.196], [8.576, 6.273, 20.273], [4.798, 2.882, 23.194], [3.044, 9.548, 23.682], [4.704, 4.424, 19.716], [8.294, 8.133, 23.197], [8.077, 8.009, 21.071], [-0.454, 5.739, 25.205], [4.793, 0.161, 23.393], [6.545, 0.49, 25.203], [0.916, 6.308, 20.438], [-0.446, 5.093, 19.521], [1.316, 3.947, 19.408], [8.294, 1.636, 24.778], [3.046, 2.93, 25.153], [3.327, 6.947, 20.929], [1.297, 6.884, 24.783], [1.295, 0.162, 23.392], [-0.456, 0.49, 25.206], [3.047, 5.737, 25.204], [3.206, 1.731, 20.677], [1.646, 8.214, 16.03], [2.664, 6.511, 18.204], [-0.455, 9.55, 23.681], [3.045, 4.298, 23.677], [0.988, 7.744, 17.768], [6.38, 5.481, 17.829], [4.725, 2.918, 21.118], [6.732, 5.249, 19.734], [6.638, 4.044, 21.528], [-0.457, 9.002, 21.362], [6.228, 6.978, 20.69], [4.796, 6.885, 24.779], [1.295, 1.636, 24.781], [-0.456, 8.181, 25.156], [4.768, 8.383, 21.059], [3.049, 9.387, 21.622], [8.121, 9.068, 19.414], [8.295, 0.16, 23.391], [1.542, 8.067, 21.144], [4.793, 8.133, 23.194], [6.678, 0.047, 19.368], [6.568, 9.406, 21.57], [4.796, 5.41, 23.388], [-0.485, 3.943, 21.417], [6.542, 8.181, 25.153], [10.071, 3.413, 15.253], [6.545, 2.932, 25.155], [8.33, 3.863, 19.39], [-0.458, 2.932, 25.152], [-0.455, 4.3, 23.678], [8.296, 6.885, 24.782], [8.296, 5.412, 23.391], [-0.419, 1.381, 21.407], [8.398, 2.559, 21.013], [3.111, 9.686, 12.161], [0.955, 1.254, 19.303], [9.652, 3.803, 12.634], [5.575, 0.363, 15.019], [3.15, 0.514, 18.542], [-0.268, 6.198, 17.848], [5.676, 5.255, 14.041], [8.072, 8.882, 16.716], [7.712, 5.486, 15.59], [8.252, 2.392, 16.951], [1.578, 4.983, 15.422], [4.581, 7.508, 16.986], [4.683, 3.707, 17.086], [8.508, 1.125, 19.497], [-0.333, 9.481, 17.736], [4.501, 6.374, 12.238], [0.505, 8.148, 13.855], [1.092, 0.31, 15.937]]}, "run_times": ["melt and quench of 2 cells with the learned potential PET-MAD, 64 runs (162 atoms): 2,665 to 5,609 s each on 4 vCPUs (AMD EPYC, Intel Xeon).", "r²SCAN relaxation, 119 runs (162 atoms): 107 to 829 s each on 16 vCPUs (AMD EPYC, Intel Xeon).", "HSE06 single point, 4 runs (162 atoms): 426 to 900 s each on 16 vCPUs (AMD EPYC, Intel Xeon)."]}